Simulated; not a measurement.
{"material": "amorphous Zr₀.₆La₀.₄O₁.₈ on 4H-SiC", "family": "amorphous insulators on GaN and silicon carbide", "design": {"channel": "4H-SiC", "host": "Zr", "guest": "La", "share": 0.4, "nitrogen": 0}, "what": "one periodic stack of amorphous Zr₀.₆La₀.₄O₁.₈ and 4H-SiC(0001), with two interfaces", "formula": "La12Zr18C120H24O66Si120", "method": "Quenched from the melt with the learned potential PET-MAD, and partly relaxed in r²SCAN with the channel's inner planes held. The barriers use this stack's line-up, HSE06 edges for the channel, and dielectric-dependent PBE0 edges for the vibrating glass. The channel is two mirrored halves, whose backs are capped with hydrogen and face each other across a gap.", "check_against_measurements": {"summary": "Barriers for holes were compared with 18 photoemission values from three groups, mostly of simple oxides on GaN. A change of insulator within one group's values was 0.63 eV off, against 1.03 eV for predicting no change, but among the metal oxides alone it was hardly better than predicting no change. Barriers for electrons failed the same check (1.6 eV off, no better than no change), and oxynitrides, the interface's own dipole and the other properties are unchecked.", "properties": {"barrier for holes": {"bar": "missed, with an error in a change of 0.63 eV, where 0.5 was allowed and predicting no change gives 1.03", "least_change_taken_as_resolved": "0.65 eV"}}, "failed": {"barrier for electrons": "an error in a change of 1.63 eV, against a bar of 0.50 and 1.60 for predicting no change"}}, "known_limit": "Against 12 measured cases on GaN and SiC, ten of this method's conduction edges were within about 0.8 eV, as often high as low. MgO's was about 3 eV too low, and that of an oxide of Al and Ti 1.5 eV too high. So a change in the barrier for electrons between insulators was no better than predicting none.", "caveats": ["By our own rule, a cell is partly crystallised if its cations' strongest Bragg peak is over half a perfect crystal's. Glassy ones have 0.15 to 0.4 of it, and some lie between.", "The hybrid's gaps of these glasses can miss those of real films by about 2 eV either way. Silica's is 9.9 eV against a measured 8.9 (Afanas'ev and Stesmans, 2000), and MgO's barriers on GaN are 2.3 eV for holes and 0.1 for electrons, against a measured 1.2 and 2.8 (Supardan and colleagues, 2019)."], "quench_ps": 13.8, "partly_crystallised": false, "strongest_bragg_peak_of_the_cations": 0.409, "barriers_ev": {"electrons": -0.098, "holes": 2.492}, "r2scan_gap_at_one_k_point_ev": 2.434, "largest_force_left_ev_angstrom": 0.057, "structure_from_learned_potential": {"lattice_angstrom": [[9.228, 5.328, 0.0], [-9.228, 5.328, 0.0], [0.0, 0.0, 42.682]], "sites_fractional": [["Si", 0.001, 0.4992, 0.643], ["Si", 0.1648, 0.8327, 0.6449], ["Si", 0.9965, 0.0029, 0.6445], ["Si", 0.1627, 0.3329, 0.6425], ["Si", 0.3323, 0.6685, 0.6417], ["Si", 0.3294, 0.1656, 0.6437], ["Si", 0.497, 0.5012, 0.6424], ["Si", 0.6638, 0.8361, 0.6417], ["Si", 0.4948, 0.9969, 0.6415], ["Si", 0.6689, 0.3315, 0.6434], ["Si", 0.8298, 0.6641, 0.6451], ["Si", 0.8314, 0.1666, 0.6402], ["C", 0.1654, 0.6685, 0.6282], ["C", 0.3287, 0.999, 0.6284], ["C", 0.1642, 0.1665, 0.6285], ["C", 0.33, 0.4999, 0.6279], ["C", 0.497, 0.8331, 0.6266], ["C", 0.4996, 0.3326, 0.6292], ["C", 0.6658, 0.6672, 0.6284], ["C", 0.833, 0.0005, 0.6271], ["C", 0.6629, 0.1643, 0.6274], ["C", 0.833, 0.5, 0.6288], ["C", 0.9978, 0.8339, 0.6306], ["C", 0.9987, 0.3335, 0.6269], ["Si", 0.1663, 0.6674, 0.5835], ["Si", 0.3319, 0.9995, 0.5836], ["Si", 0.166, 0.1663, 0.5837], ["Si", 0.3326, 0.4999, 0.5833], ["Si", 0.4994, 0.8332, 0.5827], ["Si", 0.5, 0.3331, 0.5839], ["Si", 0.6669, 0.6666, 0.5837], ["Si", 0.8338, 1.0, 0.583], ["Si", 0.6658, 0.1664, 0.583], ["Si", 0.8331, 0.5002, 0.5839], ["Si", 0.9996, 0.8334, 0.5844], ["Si", 0.0001, 0.3336, 0.5829], ["C", 0.1667, 0.5, 0.5684], ["C", 0.3333, 0.8333, 0.5684], ["C", 0.1667, 1.0, 0.5684], ["C", 0.3333, 0.3333, 0.5684], ["C", 0.5, 0.6667, 0.5684], ["C", 0.5, 0.1667, 0.5684], ["C", 0.6667, 0.5, 0.5684], ["C", 0.8333, 0.8333, 0.5684], ["C", 0.6667, 1.0, 0.5684], ["C", 0.8333, 0.3333, 0.5684], ["C", 0.0, 0.6667, 0.5684], ["C", 0.0, 0.1667, 0.5684], ["Si", 0.1667, 0.5, 0.5241], ["Si", 0.3333, 0.8333, 0.5241], ["Si", 0.1667, 1.0, 0.5241], ["Si", 0.3333, 0.3333, 0.5241], ["Si", 0.5, 0.6667, 0.5241], ["Si", 0.5, 0.1667, 0.5241], ["Si", 0.6667, 0.5, 0.5241], ["Si", 0.8333, 0.8333, 0.5241], ["Si", 0.6667, 1.0, 0.5241], ["Si", 0.8333, 0.3333, 0.5241], ["Si", 0.0, 0.6667, 0.5241], ["Si", 0.0, 0.1667, 0.5241], ["C", 0.1667, 0.6667, 0.5093], ["C", 0.3333, 0.0, 0.5093], ["C", 0.1667, 0.1667, 0.5093], ["C", 0.3333, 0.5, 0.5093], ["C", 0.5, 0.8333, 0.5093], ["C", 0.5, 0.3333, 0.5093], ["C", 0.6667, 0.6667, 0.5093], ["C", 0.8333, 0.0, 0.5093], ["C", 0.6667, 0.1667, 0.5093], ["C", 0.8333, 0.5, 0.5093], ["C", 0.0, 0.8333, 0.5093], ["C", 0.0, 0.3333, 0.5093], ["Si", 0.1667, 0.6667, 0.4651], ["Si", 0.3333, 0.0, 0.4651], ["Si", 0.1667, 0.1667, 0.4651], ["Si", 0.3333, 0.5, 0.4651], ["Si", 0.5, 0.8333, 0.4651], ["Si", 0.5, 0.3333, 0.4651], ["Si", 0.6667, 0.6667, 0.4651], ["Si", 0.8333, 0.0, 0.4651], ["Si", 0.6667, 0.1667, 0.4651], ["Si", 0.8333, 0.5, 0.4651], ["Si", 0.0, 0.8333, 0.4651], ["Si", 0.0, 0.3333, 0.4651], ["C", 1.0, 0.5, 0.4505], ["C", 0.1667, 0.8333, 0.4505], ["C", 0.0, 0.0, 0.4505], ["C", 0.1667, 0.3333, 0.4505], ["C", 0.3333, 0.6667, 0.4505], ["C", 0.3333, 0.1667, 0.4505], ["C", 0.5, 0.5, 0.4505], ["C", 0.6667, 0.8333, 0.4505], ["C", 0.5, 1.0, 0.4505], ["C", 0.6667, 0.3333, 0.4505], ["C", 0.8333, 0.6667, 0.4505], ["C", 0.8333, 0.1667, 0.4505], ["Si", 1.0, 0.5, 0.4061], ["Si", 0.1667, 0.8333, 0.4061], ["Si", 0.0, 0.0, 0.4061], ["Si", 0.1667, 0.3333, 0.4061], ["Si", 0.3333, 0.6667, 0.4061], ["Si", 0.3333, 0.1667, 0.4061], ["Si", 0.5, 0.5, 0.4061], ["Si", 0.6667, 0.8333, 0.4061], ["Si", 0.5, 1.0, 0.4061], ["Si", 0.6667, 0.3333, 0.4061], ["Si", 0.8333, 0.6667, 0.4061], ["Si", 0.8333, 0.1667, 0.4061], ["C", 0.1667, 0.6667, 0.3913], ["C", 0.3333, 0.0, 0.3913], ["C", 0.1667, 0.1667, 0.3913], ["C", 0.3333, 0.5, 0.3913], ["C", 0.5, 0.8333, 0.3913], ["C", 0.5, 0.3333, 0.3913], ["C", 0.6667, 0.6667, 0.3913], ["C", 0.8333, 0.0, 0.3913], ["C", 0.6667, 0.1667, 0.3913], ["C", 0.8333, 0.5, 0.3913], ["C", 0.0, 0.8333, 0.3913], ["C", 0.0, 0.3333, 0.3913], ["H", 0.1667, 0.6667, 0.3662], ["H", 0.3333, 0.0, 0.3662], ["H", 0.1667, 0.1667, 0.3662], ["H", 0.3333, 0.5, 0.3662], ["H", 0.5, 0.8333, 0.3662], ["H", 0.5, 0.3333, 0.3662], ["H", 0.6667, 0.6667, 0.3662], ["H", 0.8333, 0.0, 0.3662], ["H", 0.6667, 0.1667, 0.3662], ["H", 0.8333, 0.5, 0.3662], ["H", 0.0, 0.8333, 0.3662], ["H", 0.0, 0.3333, 0.3662], ["Si", 0.9969, 0.4968, 0.9992], ["Si", 0.1619, 0.8271, 0.9984], ["Si", 0.0006, 0.0011, 0.0009], ["Si", 0.1686, 0.336, 0.0004], ["Si", 0.3276, 0.6624, 0.9991], ["Si", 0.337, 0.1728, 0.9993], ["Si", 0.501, 0.5031, 0.0014], ["Si", 0.6648, 0.832, 0.9999], ["Si", 0.4996, 0.997, 0.9989], ["Si", 0.6647, 0.3337, 0.9998], ["Si", 0.8323, 0.6674, 0.9995], ["Si", 0.8339, 0.1693, 0.9984], ["C", 0.1625, 0.664, 0.0142], ["C", 0.3309, 0.9988, 0.0121], ["C", 0.1686, 0.168, 0.0145], ["C", 0.3339, 0.5015, 0.0151], ["C", 0.4967, 0.8306, 0.0141], ["C", 0.5011, 0.3351, 0.0152], ["C", 0.6681, 0.6684, 0.015], ["C", 0.8323, 0.0016, 0.0138], ["C", 0.6655, 0.1663, 0.0135], ["C", 0.832, 0.4996, 0.0138], ["C", 0.0001, 0.8328, 0.0143], ["C", 0.9992, 0.3332, 0.0144], ["Si", 0.1657, 0.6662, 0.0587], ["Si", 0.3325, 0.9995, 0.058], ["Si", 0.1673, 0.167, 0.0589], ["Si", 0.3334, 0.5006, 0.0591], ["Si", 0.4992, 0.8327, 0.0586], ["Si", 0.5002, 0.3334, 0.0592], ["Si", 0.6671, 0.6672, 0.0591], ["Si", 0.833, 0.0006, 0.0586], ["Si", 0.6666, 0.1665, 0.0585], ["Si", 0.8331, 0.4999, 0.0586], ["Si", 0.0003, 0.833, 0.0588], ["Si", 0.9996, 0.3333, 0.0587], ["C", 0.1667, 0.5, 0.0736], ["C", 0.3333, 0.8333, 0.0736], ["C", 0.1667, 1.0, 0.0736], ["C", 0.3333, 0.3333, 0.0736], ["C", 0.5, 0.6667, 0.0736], ["C", 0.5, 0.1667, 0.0736], ["C", 0.6667, 0.5, 0.0736], ["C", 0.8333, 0.8333, 0.0736], ["C", 0.6667, 1.0, 0.0736], ["C", 0.8333, 0.3333, 0.0736], ["C", 0.0, 0.6667, 0.0736], ["C", 0.0, 0.1667, 0.0736], ["Si", 0.1667, 0.5, 0.118], ["Si", 0.3333, 0.8333, 0.118], ["Si", 0.1667, 1.0, 0.118], ["Si", 0.3333, 0.3333, 0.118], ["Si", 0.5, 0.6667, 0.118], ["Si", 0.5, 0.1667, 0.118], ["Si", 0.6667, 0.5, 0.118], ["Si", 0.8333, 0.8333, 0.118], ["Si", 0.6667, 1.0, 0.118], ["Si", 0.8333, 0.3333, 0.118], ["Si", 0.0, 0.6667, 0.118], ["Si", 0.0, 0.1667, 0.118], ["C", 0.1667, 0.6667, 0.1328], ["C", 0.3333, 0.0, 0.1328], ["C", 0.1667, 0.1667, 0.1328], ["C", 0.3333, 0.5, 0.1328], ["C", 0.5, 0.8333, 0.1328], ["C", 0.5, 0.3333, 0.1328], ["C", 0.6667, 0.6667, 0.1328], ["C", 0.8333, 0.0, 0.1328], ["C", 0.6667, 0.1667, 0.1328], ["C", 0.8333, 0.5, 0.1328], ["C", 0.0, 0.8333, 0.1328], ["C", 0.0, 0.3333, 0.1328], ["Si", 0.1667, 0.6667, 0.177], ["Si", 0.3333, 0.0, 0.177], ["Si", 0.1667, 0.1667, 0.177], ["Si", 0.3333, 0.5, 0.177], ["Si", 0.5, 0.8333, 0.177], ["Si", 0.5, 0.3333, 0.177], ["Si", 0.6667, 0.6667, 0.177], ["Si", 0.8333, 0.0, 0.177], ["Si", 0.6667, 0.1667, 0.177], ["Si", 0.8333, 0.5, 0.177], ["Si", 0.0, 0.8333, 0.177], ["Si", 0.0, 0.3333, 0.177], ["C", 1.0, 0.5, 0.1916], ["C", 0.1667, 0.8333, 0.1916], ["C", 0.0, 0.0, 0.1916], ["C", 0.1667, 0.3333, 0.1916], ["C", 0.3333, 0.6667, 0.1916], ["C", 0.3333, 0.1667, 0.1916], ["C", 0.5, 0.5, 0.1916], ["C", 0.6667, 0.8333, 0.1916], ["C", 0.5, 1.0, 0.1916], ["C", 0.6667, 0.3333, 0.1916], ["C", 0.8333, 0.6667, 0.1916], ["C", 0.8333, 0.1667, 0.1916], ["Si", 1.0, 0.5, 0.236], ["Si", 0.1667, 0.8333, 0.236], ["Si", 0.0, 0.0, 0.236], ["Si", 0.1667, 0.3333, 0.236], ["Si", 0.3333, 0.6667, 0.236], ["Si", 0.3333, 0.1667, 0.236], ["Si", 0.5, 0.5, 0.236], ["Si", 0.6667, 0.8333, 0.236], ["Si", 0.5, 1.0, 0.236], ["Si", 0.6667, 0.3333, 0.236], ["Si", 0.8333, 0.6667, 0.236], ["Si", 0.8333, 0.1667, 0.236], ["C", 0.1667, 0.6667, 0.2507], ["C", 0.3333, 0.0, 0.2507], ["C", 0.1667, 0.1667, 0.2507], ["C", 0.3333, 0.5, 0.2507], ["C", 0.5, 0.8333, 0.2507], ["C", 0.5, 0.3333, 0.2507], ["C", 0.6667, 0.6667, 0.2507], ["C", 0.8333, 0.0, 0.2507], ["C", 0.6667, 0.1667, 0.2507], ["C", 0.8333, 0.5, 0.2507], ["C", 0.0, 0.8333, 0.2507], ["C", 0.0, 0.3333, 0.2507], ["H", 0.1667, 0.6667, 0.2758], ["H", 0.3333, 0.0, 0.2758], ["H", 0.1667, 0.1667, 0.2758], ["H", 0.3333, 0.5, 0.2758], ["H", 0.5, 0.8333, 0.2758], ["H", 0.5, 0.3333, 0.2758], ["H", 0.6667, 0.6667, 0.2758], ["H", 0.8333, 0.0, 0.2758], ["H", 0.6667, 0.1667, 0.2758], ["H", 0.8333, 0.5, 0.2758], ["H", 0.0, 0.8333, 0.2758], ["H", 0.0, 0.3333, 0.2758], ["O", 0.9043, 0.3125, 0.7411], ["O", 0.6438, 0.1198, 0.776], ["Zr", 0.1796, 0.5831, 0.79], ["La", 0.5494, 0.4872, 0.7924], ["O", 0.205, 0.4539, 0.8865], ["O", 0.5849, 0.2815, 0.8172], ["La", 0.3224, 0.0092, 0.9247], ["O", 0.2846, 0.4751, 0.7777], ["Zr", 0.7875, 0.0329, 0.8694], ["O", 0.001, 0.9992, 0.9625], ["O", 0.5301, 0.538, 0.7402], ["O", 0.8468, 0.6977, 0.8897], ["O", 0.6769, 0.3227, 0.6824], ["O", 0.8963, 0.2418, 0.894], ["Zr", 0.9109, 0.836, 0.9286], ["Zr", 0.578, 0.8939, 0.9264], ["Zr", 0.3625, 0.428, 0.8697], ["O", 0.6586, 0.3431, 0.9], ["Zr", 0.8109, 0.3397, 0.7883], ["O", 0.5143, 0.8437, 0.737], ["O", 0.4042, 0.0733, 0.8721], ["La", 0.5138, 0.3407, 0.7135], ["Zr", 0.6108, 0.2104, 0.8606], ["O", 0.287, 0.296, 0.8307], ["O", 0.0117, 0.4981, 0.6809], ["O", 0.3625, 0.2461, 0.7717], ["O", 0.0959, 0.9861, 0.9065], ["O", 0.012, 0.1634, 0.8574], ["Zr", 0.9763, 0.1976, 0.713], ["La", 0.6163, 0.8927, 0.7905], ["O", 0.8425, 0.3851, 0.8423], ["O", 0.5012, 0.9898, 0.9603], ["La", 0.15, 0.0049, 0.7225], ["O", 0.4822, 0.9853, 0.6802], ["La", 0.3495, 0.8221, 0.8548], ["O", 0.3697, 0.7553, 0.8031], ["O", 0.9877, 0.4899, 0.9597], ["La", 0.9354, 0.5589, 0.7229], ["O", 0.1712, 0.3386, 0.9628], ["La", 0.0756, 0.196, 0.9233], ["O", 0.3682, 0.8039, 0.912], ["Zr", 0.9147, 0.8095, 0.7964], ["Zr", 0.3424, 0.8258, 0.7131], ["O", 0.1725, 0.8339, 0.6849], ["O", 0.5847, 0.8232, 0.8781], ["La", 0.7284, 0.7708, 0.7194], ["O", 0.6633, 0.3381, 0.9604], ["O", 0.139, 0.7637, 0.8892], ["Zr", 0.9516, 0.6238, 0.8596], ["O", 0.3765, 0.0143, 0.7392], ["O", 0.6917, 0.3877, 0.7578], ["La", 0.1651, 0.0409, 0.8506], ["Zr", 0.1651, 0.2532, 0.7888], ["O", 0.3032, 0.6506, 0.9613], ["O", 0.6602, 0.8493, 0.6792], ["O", 0.6424, 0.0834, 0.9033], ["O", 0.9671, 0.7954, 0.7511], ["O", 0.827, 0.6585, 0.6841], ["O", 0.9727, 0.5001, 0.8997], ["Zr", 0.1579, 0.6469, 0.9282], ["O", 0.9951, 0.0163, 0.6839], ["O", 0.3352, 0.6779, 0.6807], ["O", 0.1295, 0.5869, 0.8394], ["O", 0.0538, 0.0329, 0.7969], ["O", 0.8023, 0.8893, 0.8375], ["O", 0.8368, 0.6774, 0.9611], ["O", 0.1467, 0.2303, 0.7405], ["O", 0.6601, 0.8287, 0.9616], ["O", 0.3226, 0.1622, 0.6825], ["O", 0.3235, 0.9908, 0.8148], ["O", 0.3363, 0.2709, 0.9011], ["O", 0.5459, 0.5386, 0.8969], ["O", 0.7138, 0.7483, 0.7801], ["Zr", 0.8155, 0.3251, 0.9278], ["O", 0.151, 0.8069, 0.9583], ["Zr", 0.683, 0.7002, 0.8631], ["O", 0.838, 0.1856, 0.9594], ["O", 0.3583, 0.1951, 0.9605], ["O", 0.0267, 0.3353, 0.8055], ["La", 0.6569, 0.1063, 0.719], ["Zr", 0.0235, 0.3688, 0.8562], ["O", 0.8138, 0.9417, 0.9101], ["O", 0.6554, 0.0649, 0.8395], ["O", 0.2007, 0.6526, 0.7418], ["Zr", 0.4455, 0.1196, 0.784], ["O", 0.0456, 0.8017, 0.8316], ["O", 0.4959, 0.5837, 0.8382], ["O", 0.7737, 0.6177, 0.8299], ["O", 0.8333, 0.1696, 0.6786], ["La", 0.3132, 0.5043, 0.7193], ["O", 0.8265, 0.0237, 0.7366], ["Zr", 0.5185, 0.3834, 0.9306], ["O", 0.508, 0.504, 0.9631], ["O", 0.4879, 0.5017, 0.6808], ["O", 0.153, 0.329, 0.6813], ["O", 0.9684, 0.5465, 0.7827]]}, "structure_after_r2scan": {"lattice_angstrom": [[9.228, 5.328, 0.0], [-9.228, 5.328, 0.0], [0.0, 0.0, 42.682]], "sites_fractional": [["Si", 0.0016, 0.4988, 0.6427], ["Si", 0.1663, 0.8322, 0.6447], ["Si", 0.9986, 0.002, 0.6442], ["Si", 0.1644, 0.3331, 0.6423], ["Si", 0.3334, 0.6678, 0.6414], ["Si", 0.3313, 0.1658, 0.6434], ["Si", 0.4983, 0.5003, 0.6422], ["Si", 0.6656, 0.8356, 0.6417], ["Si", 0.4965, 0.9961, 0.6412], ["Si", 0.6702, 0.3307, 0.6431], ["Si", 0.8312, 0.6632, 0.6449], ["Si", 0.8339, 0.1662, 0.6401], ["C", 0.1665, 0.6679, 0.6281], ["C", 0.3304, 0.999, 0.6283], ["C", 0.1658, 0.1665, 0.6284], ["C", 0.3315, 0.4996, 0.6277], ["C", 0.4985, 0.8324, 0.6265], ["C", 0.501, 0.3324, 0.6289], ["C", 0.6669, 0.6667, 0.6284], ["C", 0.8344, 0.9999, 0.6271], ["C", 0.6648, 0.1636, 0.6274], ["C", 0.8338, 0.4994, 0.6285], ["C", 0.9991, 0.833, 0.6304], ["C", 0.0001, 0.3334, 0.6267], ["Si", 0.1665, 0.6673, 0.5835], ["Si", 0.3321, 0.9994, 0.5836], ["Si", 0.1662, 0.1664, 0.5837], ["Si", 0.3328, 0.4999, 0.5832], ["Si", 0.4996, 0.833, 0.5828], ["Si", 0.5003, 0.333, 0.5838], ["Si", 0.6671, 0.6666, 0.5837], ["Si", 0.8341, 0.9998, 0.5831], ["Si", 0.6661, 0.1661, 0.583], ["Si", 0.8332, 0.5, 0.5838], ["Si", 0.9998, 0.8332, 0.5844], ["Si", 0.0003, 0.3335, 0.5829], ["C", 0.1667, 0.5, 0.5684], ["C", 0.3333, 0.8333, 0.5684], ["C", 0.1667, 1.0, 0.5684], ["C", 0.3333, 0.3333, 0.5684], ["C", 0.5, 0.6667, 0.5684], ["C", 0.5, 0.1667, 0.5684], ["C", 0.6667, 0.5, 0.5684], ["C", 0.8333, 0.8333, 0.5684], ["C", 0.6667, 1.0, 0.5684], ["C", 0.8333, 0.3333, 0.5684], ["C", 0.0, 0.6667, 0.5684], ["C", 0.0, 0.1667, 0.5684], ["Si", 0.1667, 0.5, 0.5241], ["Si", 0.3333, 0.8333, 0.5241], ["Si", 0.1667, 1.0, 0.5241], ["Si", 0.3333, 0.3333, 0.5241], ["Si", 0.5, 0.6667, 0.5241], ["Si", 0.5, 0.1667, 0.5241], ["Si", 0.6667, 0.5, 0.5241], ["Si", 0.8333, 0.8333, 0.5241], ["Si", 0.6667, 1.0, 0.5241], ["Si", 0.8333, 0.3333, 0.5241], ["Si", 0.0, 0.6667, 0.5241], ["Si", 0.0, 0.1667, 0.5241], ["C", 0.1667, 0.6667, 0.5093], ["C", 0.3333, 0.0, 0.5093], ["C", 0.1667, 0.1667, 0.5093], ["C", 0.3333, 0.5, 0.5093], ["C", 0.5, 0.8333, 0.5093], ["C", 0.5, 0.3333, 0.5093], ["C", 0.6667, 0.6667, 0.5093], ["C", 0.8333, 0.0, 0.5093], ["C", 0.6667, 0.1667, 0.5093], ["C", 0.8333, 0.5, 0.5093], ["C", 0.0, 0.8333, 0.5093], ["C", 0.0, 0.3333, 0.5093], ["Si", 0.1667, 0.6667, 0.4651], ["Si", 0.3333, 0.0, 0.4651], ["Si", 0.1667, 0.1667, 0.4651], ["Si", 0.3333, 0.5, 0.4651], ["Si", 0.5, 0.8333, 0.4651], ["Si", 0.5, 0.3333, 0.4651], ["Si", 0.6667, 0.6667, 0.4651], ["Si", 0.8333, 0.0, 0.4651], ["Si", 0.6667, 0.1667, 0.4651], ["Si", 0.8333, 0.5, 0.4651], ["Si", 0.0, 0.8333, 0.4651], ["Si", 0.0, 0.3333, 0.4651], ["C", 1.0, 0.5, 0.4505], ["C", 0.1667, 0.8333, 0.4505], ["C", 0.0, 0.0, 0.4505], ["C", 0.1667, 0.3333, 0.4505], ["C", 0.3333, 0.6667, 0.4505], ["C", 0.3333, 0.1667, 0.4505], ["C", 0.5, 0.5, 0.4505], ["C", 0.6667, 0.8333, 0.4505], ["C", 0.5, 1.0, 0.4505], ["C", 0.6667, 0.3333, 0.4505], ["C", 0.8333, 0.6667, 0.4505], ["C", 0.8333, 0.1667, 0.4505], ["Si", 1.0, 0.5, 0.4061], ["Si", 0.1667, 0.8333, 0.4061], ["Si", 0.0, 0.0, 0.4061], ["Si", 0.1667, 0.3333, 0.4061], ["Si", 0.3333, 0.6667, 0.4061], ["Si", 0.3333, 0.1667, 0.4061], ["Si", 0.5, 0.5, 0.4061], ["Si", 0.6667, 0.8333, 0.4061], ["Si", 0.5, 1.0, 0.4061], ["Si", 0.6667, 0.3333, 0.4061], ["Si", 0.8333, 0.6667, 0.4061], ["Si", 0.8333, 0.1667, 0.4061], ["C", 0.1667, 0.6667, 0.3913], ["C", 0.3333, 0.0, 0.3913], ["C", 0.1667, 0.1667, 0.3913], ["C", 0.3333, 0.5, 0.3913], ["C", 0.5, 0.8333, 0.3913], ["C", 0.5, 0.3333, 0.3913], ["C", 0.6667, 0.6667, 0.3913], ["C", 0.8333, 0.0, 0.3913], ["C", 0.6667, 0.1667, 0.3913], ["C", 0.8333, 0.5, 0.3913], ["C", 0.0, 0.8333, 0.3913], ["C", 0.0, 0.3333, 0.3913], ["H", 0.1667, 0.6667, 0.3662], ["H", 0.3333, 0.0, 0.3662], ["H", 0.1667, 0.1667, 0.3662], ["H", 0.3333, 0.5, 0.3662], ["H", 0.5, 0.8333, 0.3662], ["H", 0.5, 0.3333, 0.3662], ["H", 0.6667, 0.6667, 0.3662], ["H", 0.8333, 0.0, 0.3662], ["H", 0.6667, 0.1667, 0.3662], ["H", 0.8333, 0.5, 0.3662], ["H", 0.0, 0.8333, 0.3662], ["H", 0.0, 0.3333, 0.3662], ["Si", 0.9979, 0.4972, 0.9991], ["Si", 0.1628, 0.8279, 0.9981], ["Si", 0.0009, 0.0007, 0.0003], ["Si", 0.1687, 0.3362, 0.0003], ["Si", 0.3292, 0.6628, 0.9993], ["Si", 0.3377, 0.1726, 0.9987], ["Si", 0.5012, 0.5023, 0.001], ["Si", 0.6651, 0.8317, 1.0], ["Si", 0.5021, 0.9971, 0.9985], ["Si", 0.6667, 0.3336, 0.9997], ["Si", 0.8327, 0.6673, 0.9993], ["Si", 0.8351, 0.1689, 0.9986], ["C", 0.1635, 0.6648, 0.014], ["C", 0.3326, 0.999, 0.0116], ["C", 0.1688, 0.1677, 0.0141], ["C", 0.3346, 0.5012, 0.015], ["C", 0.4977, 0.8309, 0.0142], ["C", 0.502, 0.3347, 0.0148], ["C", 0.6681, 0.6677, 0.0149], ["C", 0.8333, 0.0011, 0.0138], ["C", 0.6666, 0.1662, 0.0135], ["C", 0.8331, 0.5, 0.0138], ["C", 0.0007, 0.833, 0.014], ["C", 0.9999, 0.3336, 0.0145], ["Si", 0.1657, 0.6663, 0.0586], ["Si", 0.3328, 0.9995, 0.0579], ["Si", 0.1673, 0.1669, 0.0586], ["Si", 0.3336, 0.5005, 0.059], ["Si", 0.4993, 0.8326, 0.0586], ["Si", 0.5003, 0.3333, 0.059], ["Si", 0.667, 0.6669, 0.059], ["Si", 0.8332, 0.0005, 0.0585], ["Si", 0.6667, 0.1664, 0.0584], ["Si", 0.8333, 0.5, 0.0586], ["Si", 0.0003, 0.833, 0.0586], ["Si", 0.9997, 0.3334, 0.0587], ["C", 0.1667, 0.5, 0.0736], ["C", 0.3333, 0.8333, 0.0736], ["C", 0.1667, 1.0, 0.0736], ["C", 0.3333, 0.3333, 0.0736], ["C", 0.5, 0.6667, 0.0736], ["C", 0.5, 0.1667, 0.0736], ["C", 0.6667, 0.5, 0.0736], ["C", 0.8333, 0.8333, 0.0736], ["C", 0.6667, 1.0, 0.0736], ["C", 0.8333, 0.3333, 0.0736], ["C", 0.0, 0.6667, 0.0736], ["C", 0.0, 0.1667, 0.0736], ["Si", 0.1667, 0.5, 0.118], ["Si", 0.3333, 0.8333, 0.118], ["Si", 0.1667, 1.0, 0.118], ["Si", 0.3333, 0.3333, 0.118], ["Si", 0.5, 0.6667, 0.118], ["Si", 0.5, 0.1667, 0.118], ["Si", 0.6667, 0.5, 0.118], ["Si", 0.8333, 0.8333, 0.118], ["Si", 0.6667, 1.0, 0.118], ["Si", 0.8333, 0.3333, 0.118], ["Si", 0.0, 0.6667, 0.118], ["Si", 0.0, 0.1667, 0.118], ["C", 0.1667, 0.6667, 0.1328], ["C", 0.3333, 0.0, 0.1328], ["C", 0.1667, 0.1667, 0.1328], ["C", 0.3333, 0.5, 0.1328], ["C", 0.5, 0.8333, 0.1328], ["C", 0.5, 0.3333, 0.1328], ["C", 0.6667, 0.6667, 0.1328], ["C", 0.8333, 0.0, 0.1328], ["C", 0.6667, 0.1667, 0.1328], ["C", 0.8333, 0.5, 0.1328], ["C", 0.0, 0.8333, 0.1328], ["C", 0.0, 0.3333, 0.1328], ["Si", 0.1667, 0.6667, 0.177], ["Si", 0.3333, 0.0, 0.177], ["Si", 0.1667, 0.1667, 0.177], ["Si", 0.3333, 0.5, 0.177], ["Si", 0.5, 0.8333, 0.177], ["Si", 0.5, 0.3333, 0.177], ["Si", 0.6667, 0.6667, 0.177], ["Si", 0.8333, 0.0, 0.177], ["Si", 0.6667, 0.1667, 0.177], ["Si", 0.8333, 0.5, 0.177], ["Si", 0.0, 0.8333, 0.177], ["Si", 0.0, 0.3333, 0.177], ["C", 1.0, 0.5, 0.1916], ["C", 0.1667, 0.8333, 0.1916], ["C", 0.0, 0.0, 0.1916], ["C", 0.1667, 0.3333, 0.1916], ["C", 0.3333, 0.6667, 0.1916], ["C", 0.3333, 0.1667, 0.1916], ["C", 0.5, 0.5, 0.1916], ["C", 0.6667, 0.8333, 0.1916], ["C", 0.5, 1.0, 0.1916], ["C", 0.6667, 0.3333, 0.1916], ["C", 0.8333, 0.6667, 0.1916], ["C", 0.8333, 0.1667, 0.1916], ["Si", 1.0, 0.5, 0.236], ["Si", 0.1667, 0.8333, 0.236], ["Si", 0.0, 0.0, 0.236], ["Si", 0.1667, 0.3333, 0.236], ["Si", 0.3333, 0.6667, 0.236], ["Si", 0.3333, 0.1667, 0.236], ["Si", 0.5, 0.5, 0.236], ["Si", 0.6667, 0.8333, 0.236], ["Si", 0.5, 1.0, 0.236], ["Si", 0.6667, 0.3333, 0.236], ["Si", 0.8333, 0.6667, 0.236], ["Si", 0.8333, 0.1667, 0.236], ["C", 0.1667, 0.6667, 0.2507], ["C", 0.3333, 0.0, 0.2507], ["C", 0.1667, 0.1667, 0.2507], ["C", 0.3333, 0.5, 0.2507], ["C", 0.5, 0.8333, 0.2507], ["C", 0.5, 0.3333, 0.2507], ["C", 0.6667, 0.6667, 0.2507], ["C", 0.8333, 0.0, 0.2507], ["C", 0.6667, 0.1667, 0.2507], ["C", 0.8333, 0.5, 0.2507], ["C", 0.0, 0.8333, 0.2507], ["C", 0.0, 0.3333, 0.2507], ["H", 0.1667, 0.6667, 0.2758], ["H", 0.3333, 0.0, 0.2758], ["H", 0.1667, 0.1667, 0.2758], ["H", 0.3333, 0.5, 0.2758], ["H", 0.5, 0.8333, 0.2758], ["H", 0.5, 0.3333, 0.2758], ["H", 0.6667, 0.6667, 0.2758], ["H", 0.8333, 0.0, 0.2758], ["H", 0.6667, 0.1667, 0.2758], ["H", 0.8333, 0.5, 0.2758], ["H", 0.0, 0.8333, 0.2758], ["H", 0.0, 0.3333, 0.2758], ["O", 0.9154, 0.3157, 0.7411], ["O", 0.6526, 0.1195, 0.7749], ["Zr", 0.1895, 0.5817, 0.79], ["La", 0.5636, 0.4906, 0.7922], ["O", 0.2233, 0.4559, 0.8847], ["O", 0.6014, 0.2825, 0.8162], ["La", 0.3386, 0.0126, 0.9242], ["O", 0.2973, 0.4764, 0.7773], ["Zr", 0.8062, 0.0343, 0.8695], ["O", 0.0038, 0.9981, 0.9618], ["O", 0.543, 0.5417, 0.7399], ["O", 0.8611, 0.6925, 0.8899], ["O", 0.6775, 0.3197, 0.6819], ["O", 0.9173, 0.2394, 0.8954], ["Zr", 0.9338, 0.8326, 0.9283], ["Zr", 0.5887, 0.894, 0.9259], ["Zr", 0.3806, 0.4295, 0.8687], ["O", 0.67, 0.3394, 0.8998], ["Zr", 0.8184, 0.3406, 0.7885], ["O", 0.5179, 0.8405, 0.7363], ["O", 0.4188, 0.0704, 0.8713], ["La", 0.5196, 0.3397, 0.7135], ["Zr", 0.6251, 0.21, 0.8601], ["O", 0.3071, 0.2975, 0.8296], ["O", 0.0105, 0.4972, 0.6805], ["O", 0.3768, 0.2492, 0.7706], ["O", 0.1148, 0.9903, 0.9059], ["O", 0.0296, 0.1652, 0.8568], ["Zr", 0.9848, 0.204, 0.7133], ["La", 0.6264, 0.8938, 0.7903], ["O", 0.8559, 0.3862, 0.8427], ["O", 0.5082, 0.9905, 0.9599], ["La", 0.1562, 0.0082, 0.7218], ["O", 0.4843, 0.9832, 0.6798], ["La", 0.3593, 0.8169, 0.8549], ["O", 0.3814, 0.7527, 0.8029], ["O", 0.9905, 0.4917, 0.9595], ["La", 0.9425, 0.5603, 0.7231], ["O", 0.1713, 0.3426, 0.9626], ["La", 0.0978, 0.1978, 0.9235], ["O", 0.3787, 0.8021, 0.912], ["Zr", 0.9293, 0.8123, 0.7962], ["Zr", 0.3449, 0.8247, 0.7127], ["O", 0.1753, 0.8336, 0.6847], ["O", 0.5957, 0.8267, 0.877], ["La", 0.7394, 0.7746, 0.7191], ["O", 0.6691, 0.3378, 0.9602], ["O", 0.15, 0.7644, 0.8896], ["Zr", 0.9633, 0.6224, 0.8589], ["O", 0.3846, 0.017, 0.7382], ["O", 0.7043, 0.391, 0.7573], ["La", 0.1808, 0.0417, 0.8502], ["Zr", 0.1792, 0.256, 0.7887], ["O", 0.3063, 0.652, 0.9615], ["O", 0.6637, 0.8488, 0.6792], ["O", 0.6608, 0.0865, 0.9028], ["O", 0.977, 0.7963, 0.7504], ["O", 0.8281, 0.6559, 0.6838], ["O", 0.9871, 0.4959, 0.8989], ["Zr", 0.1651, 0.647, 0.9285], ["O", 0.9993, 0.0133, 0.6835], ["O", 0.3362, 0.6766, 0.6804], ["O", 0.141, 0.5884, 0.8392], ["O", 0.0706, 0.0338, 0.7956], ["O", 0.8207, 0.8916, 0.8376], ["O", 0.8372, 0.6762, 0.9609], ["O", 0.1569, 0.2343, 0.7402], ["O", 0.6592, 0.8281, 0.9618], ["O", 0.3266, 0.1638, 0.6822], ["O", 0.3397, 0.9911, 0.8144], ["O", 0.3537, 0.2723, 0.9003], ["O", 0.5621, 0.5405, 0.8969], ["O", 0.7282, 0.7529, 0.7799], ["Zr", 0.8257, 0.3215, 0.9278], ["O", 0.1509, 0.8096, 0.9576], ["Zr", 0.7002, 0.7049, 0.8641], ["O", 0.8392, 0.183, 0.9598], ["O", 0.3578, 0.1932, 0.9598], ["O", 0.0441, 0.3387, 0.8059], ["La", 0.6626, 0.0989, 0.7179], ["Zr", 0.0371, 0.3697, 0.8569], ["O", 0.824, 0.9248, 0.9083], ["O", 0.6808, 0.0729, 0.8388], ["O", 0.2067, 0.6497, 0.7416], ["Zr", 0.4562, 0.12, 0.7832], ["O", 0.0603, 0.803, 0.8312], ["O", 0.5151, 0.5887, 0.8383], ["O", 0.7881, 0.6194, 0.8302], ["O", 0.8405, 0.1703, 0.6786], ["La", 0.3244, 0.5083, 0.7192], ["O", 0.8353, 0.0247, 0.7361], ["Zr", 0.5321, 0.3879, 0.9307], ["O", 0.5075, 0.501, 0.9627], ["O", 0.4892, 0.4983, 0.6805], ["O", 0.1574, 0.3326, 0.6812], ["O", 0.9774, 0.5457, 0.7833]]}, "definitions": "The barrier for holes is the channel's valence edge less the insulator's, and that for electrons is the insulator's conduction edge less the channel's. By our own rule, the glass's valence edge passes over one filled level for every 20 anions, which in oxides usually puts it 0.2 to 0.7 eV under the highest, and with nitrogen can put it further. Its conduction edge passes over up to as many empty levels that are spread over fewer than ten atoms.", "run_times": ["r²SCAN and HSE06 on the channel's crystal (8 atoms): 8 s on 16 vCPUs (Intel Xeon).", "melt, quench and vibrations of the glass with PET-MAD, 6 runs (98 atoms): 708 to 824 s each on 4 vCPUs (Intel Xeon).", "r²SCAN relaxation of the glass in the DFT code, 6 runs (98 atoms): 171 to 575 s each on 16 vCPUs (AMD EPYC, Intel Xeon).", "levels of the glass in the DFT code, once with HSE06 and twice with dielectric-dependent PBE0, 6 runs (98 atoms): 228 to 655 s each on 16 vCPUs (AMD EPYC, Intel Xeon).", "melt and quench of the insulator on the channel with PET-MAD, 10 runs (264 atoms): 889 to 1,684 s each on 16 vCPUs (AMD EPYC, Intel Xeon).", "r²SCAN relaxation of the stack in the DFT code, 10 runs (360 atoms): 170 to 428 s each on 16 vCPUs (AMD EPYC, Intel Xeon)."]}